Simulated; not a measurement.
{"material": "Ba2Bi3", "space_group": "Immm (71)", "method": "Plane-wave PAW DFT in our DFT code, on a perfect, fully ordered crystal, which may really be disordered, or stable only at another pressure or temperature. The main method, r²SCAN, relaxed it at 0 K within its space group, and searched its primitive cell for a lower electronic or magnetic state. Its Fermi surface is in r²SCAN, PBEsol, LAK (the meta-GGA of Lebeda, Aschebrock and Kümmel), HSE06 and r²SCAN with spin–orbit coupling, all from that structure and any moments, with no further search. Spin–orbit coupling is left out unless it's named. The interpolated bands were cut into sheets at a row of energies, for a thermal mean at 295 K, and Chambers's formula was summed over the electrons' semiclassical orbits on them, without magnetic breakdown. Except in any section on phonons, the scattering isn't calculated. Every state is assumed to have either the same mean free path λ or the same relaxation time, whose size then cancels from the weak-field Hall coefficient. The Hall tensors for assumed scattering in r²SCAN, PBEsol, LAK, HSE06 and r²SCAN with spin–orbit coupling, at 295 and 0 K, and any bands' parts of them, come instead from further runs, in which our own code summed the weak-field limit of Chambers's formula over the sheets' triangles, with no orbits. Those sheets were cut at the usual accuracy.", "definitions": "The Hall tensor R is that of E = (R B) × J, and is negative for electrons. Its mean is a third of its trace. The Hall density is 1/|eR|, from that mean, and counts the carriers only for a single round pocket. ρλ is the resistivity times an equal path, and its mean is that of the mean conductivity. The Hall mobility is the size of the mean R over the mean resistivity, so in an anisotropic metal it mixes directions. It's left out where the anisotropy is extreme, or puts it above the mobility for every choice of axes. The ballistic conductance is per area of the named plane. x lies along a, y in the plane of a and b, and z at right angles to both.", "tests": "Our tests, as shares of a Hall tensor's largest component (or of 0.5e-10 m³/C, if that is more), for assumed scattering: in the main method, finer meshes and sheets moved about 4,000 metals' tensors at 0 K by a median 0.3%, about one in 100 by over 10%, and the worst by 56%. Our own sum over the triangles stands in for the orbits where the usual sheets failed, where ρλ differs over tenfold between directions, or where the tensors at 0 and 295 K lie very far apart. In PBEsol, VASP with BoltzTraP2 repeated 131 cells of up to 8 atoms within a median 2.5% for equal paths and 5% for equal times, though a tenth were over about 20% off, and the worst 73%. The finer settings moved the mean transverse magnetoresistance at 100 T nm by a median 0.3% of itself and up to 20%, where it's over 0.001%. HSE06's k-mesh is twice as coarse as the others', and neither it nor the phonons' meshes were tested.", "lab_check": "Our Hall coefficients missed their lab check, which was fixed beforehand for equal paths. In 15 nonmagnetic compounds at room temperature, two of them silicides and none an aluminide, the main method's differed from the measured ones by a median 59%, with one sign wrong, and 5 of 14 elements' signs were wrong too. For equal times the compounds' differed by 57%, with no sign wrong. With the phonons' own scattering they differed by 39%, with no sign wrong, in the 14 that gave a value. Most of the measurements are of films or were read off figures, and three doubtful ones were left out. Other studies of three of our worst misses, which we looked for only afterwards, differ from those used by up to tenfold and lie nearer to ours, so these figures may overstate our errors up to twofold.", "series": ["The Ba–Bi system: Hall coefficients"], "doubts": ["Dispersion may matter to its structure, and was left out, so any weakly bound layers or chains may lie too far apart.", "Some of these results are doubtful; see the notes after them."], "with_the_phonons'_scattering": "Its phonons weren't calculated, so its stability is unchecked too.", "Hall_coefficient_at_295_K_for_assumed_scattering_1e-10_m3_C": {"r²SCAN": {"equal_mean_free_paths": {"field along a": 4.38, "field along b": 30.7, "field along c": 7.4, "mean": 14.2}, "equal_relaxation_times": {"field along a": -1.61, "field along b": 14.4, "field along c": 5.16, "mean": 5.99}}, "PBEsol": {"equal_mean_free_paths": {"field along a": 3.68, "field along b": 25.5, "field along c": 7.12, "mean": 12.1}, "equal_relaxation_times": {"field along a": -0.726, "field along b": 13.7, "field along c": 5.24, "mean": 6.07}}, "LAK": {"equal_mean_free_paths": {"field along a": 4.74, "field along b": 27.4, "field along c": 7.8, "mean": 13.3}, "equal_relaxation_times": {"field along a": -1.12, "field along b": 14.5, "field along c": 5.27, "mean": 6.21}}, "HSE06": {"equal_mean_free_paths": {"field along a": -1.57, "field along b": 29.5, "field along c": 5.64, "mean": 11.2}, "equal_relaxation_times": {"field along a": -3.0, "field along b": 7.22, "field along c": 4.38, "mean": 2.87}}, "r²SCAN with spin–orbit coupling": {"equal_mean_free_paths": {"field along a": -13.7, "field along b": 4.43, "field along c": 9.97, "mean": 0.239}, "equal_relaxation_times": {"field along a": -5.91, "field along b": 0.784, "field along c": 8.25, "mean": 1.04}}}, "its_mean_for_equal_paths": {"sign": "All 5 methods with a value have it positive, though they share that assumption.", "range_across_methods_1e-10_m3_C": 14.0, "as_percent_of_their_mean_size": 140.0}, "from_that_mean": {"r²SCAN": {"sign": "as of holes", "Hall_density_1e22_per_cm3": 0.441, "Hall_density_per_atom": 0.173, "Hall_mobility_for_each_nm_of_path_cm2_V_s": 5.25}, "PBEsol": {"sign": "as of holes", "Hall_density_1e22_per_cm3": 0.516, "Hall_density_per_atom": 0.203, "Hall_mobility_for_each_nm_of_path_cm2_V_s": 4.57}, "LAK": {"sign": "as of holes", "Hall_density_1e22_per_cm3": 0.469, "Hall_density_per_atom": 0.185, "Hall_mobility_for_each_nm_of_path_cm2_V_s": 4.99}, "HSE06": {"sign": "as of holes", "Hall_density_1e22_per_cm3": 0.559, "Hall_density_per_atom": 0.22, "Hall_mobility_for_each_nm_of_path_cm2_V_s": 4.09}}, "by_band_in_r²SCAN_for_equal_paths": {"about": "The bands near the Fermi level, upwards in energy, but for those with next to no part. Two that a screw axis sticks together on a face of the zone count as one.", "bands": [{"percent_of_the_conductivity": 5.5, "part_of_the_mean_Hall_coefficient_1e-10_m3_C": 12.8}, {"percent_of_the_conductivity": 94.5, "part_of_the_mean_Hall_coefficient_1e-10_m3_C": 1.35}]}, "magnetoresistance": {"about": "The rise of the resistivity in a field, in % and to no finer than 0.001, for equal paths. It depends only on the field times the path. A mean is over fields and currents along x, y and z. These values have no lab check.", "transverse_mean": {"r²SCAN": {"100 T nm": 2.2, "1000 T nm": 48.0}, "PBEsol": {"100 T nm": 2.2, "1000 T nm": 48.0}, "LAK": {"100 T nm": 2.0, "1000 T nm": 46.0}, "HSE06": {"100 T nm": 2.6, "1000 T nm": 57.0}, "r²SCAN with spin–orbit coupling": {"100 T nm": 1.1, "1000 T nm": 28.0}}, "longitudinal_mean": {"r²SCAN": {"100 T nm": 1.4, "1000 T nm": 23.0}, "PBEsol": {"100 T nm": 1.3, "1000 T nm": 20.0}, "LAK": {"100 T nm": 1.3, "1000 T nm": 21.0}, "HSE06": {"100 T nm": 1.5, "1000 T nm": 28.0}, "r²SCAN with spin–orbit coupling": {"100 T nm": 0.61, "1000 T nm": 13.0}}, "in_r²SCAN_at_100_T_nm": {"field along x": {"current along x": 0.96, "current along y": 0.64, "current along z": 5.1}, "field along y": {"current along x": 0.73, "current along y": 0.22, "current along z": 3.2}, "field along z": {"current along x": 2.5, "current along y": 0.84, "current along z": 3.1}}}, "Fermi_surface": {"r²SCAN": {"rho_lambda_1e-16_ohm_m2": {"along a": 36.0, "along b": 12.8, "along c": 200.0, "mean": 27.0}, "mean_speed_1e5_m_s": 7.57, "ballistic_conductance_1e15_S_m2": {"(001)": 0.0642, "(100)": 0.213, "(010)": 0.442, "(110)": 0.307, "(101)": 0.198, "(011)": 0.356, "(111)": 0.288}}, "PBEsol": {"rho_lambda_1e-16_ohm_m2": {"along a": 36.4, "along b": 12.6, "along c": 155.0, "mean": 26.5}, "mean_speed_1e5_m_s": 7.15, "ballistic_conductance_1e15_S_m2": {"(001)": 0.0786, "(100)": 0.214, "(010)": 0.449, "(110)": 0.31, "(101)": 0.201, "(011)": 0.363, "(111)": 0.291}}, "LAK": {"rho_lambda_1e-16_ohm_m2": {"along a": 36.3, "along b": 12.6, "along c": 176.0, "mean": 26.6}, "mean_speed_1e5_m_s": 7.6, "ballistic_conductance_1e15_S_m2": {"(001)": 0.0698, "(100)": 0.214, "(010)": 0.448, "(110)": 0.309, "(101)": 0.199, "(011)": 0.362, "(111)": 0.29}}, "HSE06": {"rho_lambda_1e-16_ohm_m2": {"along a": 35.0, "along b": 12.9, "along c": 258.0, "mean": 27.3}, "mean_speed_1e5_m_s": 8.28, "ballistic_conductance_1e15_S_m2": {"(001)": 0.0573, "(100)": 0.218, "(010)": 0.437, "(110)": 0.306, "(101)": 0.2, "(011)": 0.35, "(111)": 0.286}}, "r²SCAN with spin–orbit coupling": {"rho_lambda_1e-16_ohm_m2": {"along a": 46.1, "along b": 13.6, "along c": 229.0, "mean": 30.2}, "mean_speed_1e5_m_s": 6.85, "ballistic_conductance_1e15_S_m2": {"(001)": 0.0562, "(100)": 0.171, "(010)": 0.408, "(110)": 0.27, "(101)": 0.16, "(011)": 0.328, "(111)": 0.254}}}, "at_0_K": {"Hall_coefficient_1e-10_m3_C": {"r²SCAN": {"equal_mean_free_paths": {"field along a": 6.89, "field along b": 34.7, "field along c": 9.52, "mean": 17.0}, "equal_relaxation_times": {"field along a": -1.26, "field along b": 16.0, "field along c": 5.39, "mean": 6.71}}}, "largest_change_of_a_component_with_finer_meshes_and_sheets_in_r²SCAN": {"equal_mean_free_paths": {"1e-10_m3_C": 0.025, "percent_of_the_largest_component": 0.1}, "equal_relaxation_times": {"1e-10_m3_C": 0.042, "percent_of_the_largest_component": 0.3}}}, "copper_calculated_likewise": {"Hall_coefficient_at_295_K_1e-10_m3_C": {"with_the_phonons'_scattering": {"r²SCAN": -0.399, "PBEsol": -0.389, "RPBE": -0.477}, "equal_mean_free_paths": {"r²SCAN": -0.357, "PBEsol": -0.358, "LAK": -0.35, "HSE06": -0.375}, "equal_relaxation_times": {"r²SCAN": -0.452, "PBEsol": -0.453, "LAK": -0.444, "HSE06": -0.472}}, "transverse_magnetoresistance_at_100_T_nm_percent": {"r²SCAN": 0.027, "PBEsol": 0.027, "LAK": 0.027, "HSE06": 0.028}}, "structure_in_r²SCAN": {"conventional_cell": {"lengths_A": [4.8275, 7.9588, 10.2454], "angles_deg": [90.0, 90.0, 90.0]}, "primitive_vectors_A": [[-2.4138, 3.9794, 5.1227], [2.4138, -3.9794, 5.1227], [2.4138, 3.9794, -5.1227]], "fractional_sites": [["Ba", 0.2763, 0.2763, 0.0], ["Ba", 0.7237, 0.7237, 0.0], ["Bi", 0.0, 0.5, 0.5], ["Bi", 0.2957, 0.0, 0.2957], ["Bi", 0.7043, 0.0, 0.7043]]}, "notes_on_the_results": {"doubts": ["For a field along at least one axis, the Hall coefficient's sign depends on the scattering.", "In r²SCAN its ρλ differs 16-fold between directions, so a polycrystal's Hall coefficient can lie far from this mean."]}, "run_times": ["r²SCAN relaxation of the crystal, with a search for lower electronic states, in our DFT code (5 atoms): 683 s on 32 vCPUs (AMD EPYC 9755).", "r²SCAN Fermi sheets at 295 K, with their orbits in a magnetic field, in our DFT code (5 atoms): 252 s on 16 vCPUs (Intel Xeon).", "r²SCAN Fermi sheets at 0 K, with their orbits in a magnetic field, in our DFT code, 2 runs (5 atoms): 71 to 201 s each on 16 vCPUs (Intel Xeon).", "PBEsol Fermi sheets at 295 K, with their orbits in a magnetic field, in our DFT code (5 atoms): 394 s on 16 vCPUs (Intel Xeon).", "LAK Fermi sheets at 295 K, with their orbits in a magnetic field, in our DFT code (5 atoms): 234 s on 16 vCPUs (Intel Xeon).", "HSE06 Fermi sheets at 295 K, with their orbits in a magnetic field, in our DFT code (5 atoms): 111 s on 16 vCPUs (AMD EPYC).", "r²SCAN with spin–orbit coupling Fermi sheets at 295 K, with their orbits in a magnetic field, in our DFT code (5 atoms): 165 s on 16 vCPUs (Intel Xeon).", "r²SCAN Fermi sheets at 295 K, for the sum over their triangles, in our DFT code (5 atoms): 153 s on 16 vCPUs (AMD EPYC).", "PBEsol Fermi sheets at 295 K, for the sum over their triangles, in our DFT code (5 atoms): 81 s on 16 vCPUs (AMD EPYC).", "LAK Fermi sheets at 295 K, for the sum over their triangles, in our DFT code (5 atoms): 112 s on 16 vCPUs (AMD EPYC).", "HSE06 Fermi sheets at 295 K, for the sum over their triangles, in our DFT code (5 atoms): 287 s on 16 vCPUs (Intel Xeon).", "r²SCAN with spin–orbit coupling Fermi sheets at 295 K, for the sum over their triangles, in our DFT code (5 atoms): 330 s on 16 vCPUs (AMD EPYC).", "r²SCAN Fermi sheets at 0 K, for the sum over their triangles, in our DFT code (5 atoms): 104 s on 16 vCPUs (AMD EPYC)."]}